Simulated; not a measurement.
{"property": "capture of carriers at a defect's level", "host": "diamond", "formula": "C", "space_group": "Fd-3m", "defect": "Se on a site of C", "symbol": "Se_C", "level": "(+2/+1)", "series": ["Capture at the levels of Se_C in diamond", "Capture at the (+2/+1) level of Se_C in diamond, alone and with a neighbouring defect", "Capture at the (+2/+1) level of defects on a site of C in diamond", "Capture at the (+2/+1) level of Se on a group-IV site, in several hosts"], "method": "Every value is calculated by DFT, and not measured, in our plane-wave PAW DFT code. Each is under its method's name: the screened hybrid HSE06; DD-r²SCAN, which is r²SCAN with a share of 1/ε∞ = 0.173 of unscreened exact exchange; the middle-range hybrid HISS; or plain r²SCAN, whose gap is too narrow. The cell has 216 sites, on r²SCAN's lattice, with a shifted 2×2×2 k-mesh and smooth cutoffs centred on 390 eV (HSE06 and HISS) and 450 eV (DD-r²SCAN and r²SCAN). Each charge's start came from a search of many sites, shapes and spins in r²SCAN and HSE06. HSE06 relaxed those starts. To find two states that a downhill path joins, one charge's structure is then given the other charge and relaxed. Each method relaxed both states at those spins, and followed each along the line through the minima, with closed shells kept unpolarised. Lower electronic states were searched for at both minima's structures, and not at the other points. The points take a looser SCF tolerance than the default, which moved a test's energy by under 0.2 meV. Where the carrier leaves its orbital on the defect, the difference of the two curves is extended as a straight line. Levels have Kumagai and Oba's correction (Phys. Rev. B 89, 195205), and count from that method's own band edges. Cross-sections follow Alkauskas, Yan and Van de Walle (Phys. Rev. B 90, 075202), on each method's anharmonic curves. All take HSE06's electron–phonon coupling with the bands within 26 meV of the edge, uncorrected for the cell's charge, and a point charge's Sommerfeld factor at HSE06's harmonic mean mass. That analysis is by our own code. There is no spin–orbit coupling, dispersion term, vibrational entropy or narrowing of the gap by vibrations.", "lab_check": {"result": "This kind missed most of the marks that were set before it was compared with measurements. Only its levels passed. The figures are HSE06's, mostly for Si, Ge and GaN, and no gate oxide or silicon nitride was checked.", "levels": "Passed in HSE06 and DD-r²SCAN, and missed in the other two. 55 of 57 were found, and missed by 0.13 eV on average (10% of the gap), and by up to 0.67. DD-r²SCAN's missed by 0.13, HISS's by 0.18 and r²SCAN's by 0.28. Differences within a host missed by 0.14 eV, which is 90% of their mean size, though those over 0.2 eV had the right sign in 93% of pairs. The only three in oxides (Ga₂O₃ and ZnO) were all about 0.4 eV too shallow (34 to 71% of their depth). HSE06's gaps of GaN and AlN are 8% too narrow, and the other hybrids' 5 to 16% too wide. Oxides' gaps may be further off.", "relaxation_energies": "Missed. 20 were too large by 0.17 eV on average (53% of the measured mean), as an offset and not a factor, and the other hybrids' were larger still. In GaN about 0.07 eV of that comes from how the measured ones are defined. Changes within a host were good to 28%, and those over 0.1 eV had the right sign in 96% of pairs. Ten phonon energies were 37% too low, largely as they leave out the ions beyond the cell.", "light": "Missed. All 16 energies were too low, by 0.45 eV on average (17%; DD-r²SCAN's missed by 12% and HISS's by 11%) and by up to 1.3 in ZnO, though changes over 0.2 eV within a host all had the right sign. Ten widths in GaN were within 11% on average, but their order was unreliable.", "cross_sections": "Missed badly. 30 of 44 got a value. The 16 that release under three times their relaxation energy were off by a median factor of 10, and by up to 10⁵. The other 14 were off by a median factor of about 6,000, and by up to 10¹⁰ or more, nearly all too low, as were all 7 at attractive centres.", "barriers": "Missed. The cross-sections' own had a value for only 11, which missed by 0.02 eV on average, or as much as their size. Of the 16 classical barriers on the curves, 8 were under 0.1 eV, and the rest were 0.12 to 2.3 eV. So a high barrier or a small cross-section here doesn't show that the real capture is slow."}, "known_error": "A random sample, of 69 levels of 25 defects, was repeated in HSE06 in a cell about twice as large, at one k-point. In gaps over 2 eV the levels moved by 0.3% of the gap on average, the relaxation energies by 1.5% of their mean and the barriers by 5% of theirs. In narrower gaps those were 1.3%, 7% and 27%, the last mostly in a few cases. Cross-sections typically moved under twofold, but at worst by over 10⁵ (in Ge). By the later, fuller set of those repeats, about one in nine distances between the minima, and one in seven Huang–Rhys factors, moved by 10% or more. Searching 26 crossings in all coordinates changed their barriers by about 20% of their mean, and lowered 5 by over 0.1 eV. In a small cell, VASP's HSE06 repeated 172 sums of the two relaxation energies to 0.3% of their mean in the wider gaps, and to 0.5% in the narrower. In one more it ended in another electronic state, and was 55% higher. A barrier that rests on an extended curve is rough. Searching 47 defects again, with three times the random moves, found a state that was over 0.1 eV lower at 5 of their 154 stable charges (3%), all in oxides.", "definitions": "Q is the mass-weighted distance along the straight line from the higher charge's minimum (x = 0) to the lower's (x = 1). A charge's relaxation energy is its energy at the other's structure above its own minimum. Its phonon energy is from the cell's curvature along Q about that minimum, and its Huang–Rhys factor counts the phonons in its relaxation. A barrier on the curves is the least classical energy at which the two states meet, with the carrier at its band's edge. Tunnelling or a crossing off the line can make a real activation energy far lower, and a repulsive centre's field adds to it. Marcus's is (released − λ)²/4λ, for the mean relaxation energy λ, where the two are within twofold. A capture is inverted if it releases more than the final charge's relaxation energy. Light's energies are vertical ones, between the level and that band's edge. They're given where they lie in the gap and both charges keep the carrier on the defect, and don't show that it glows. A width is at half height, for a Gaussian. It takes one vibration along the line for all those in the cell, and so is narrower than they would give wherever soft and stiff ones both take part. A cross-section is for direct capture by many phonons alone, into one final structure, and is the coefficient over √(3kT/m), with the density-of-states mass. It leaves out capture through excited or hydrogen-like states, other vibrations, Auger capture and light, so a real one can be far larger. The carrier is taken to be in its band, though many oxides trap holes by themselves. A host's atom between the sites, with an empty site beside it, has sometimes just swung aside by about 1 Å, with its bonds whole. A small v is a vacancy.", "notes_with_values_in_HSE06_unless_they_name_another_method": ["Some of these results are doubtful; see the notes after them."], "band_gap_eV": {"HSE06": 5.29, "DD-r²SCAN": 5.59, "HISS": 6.02, "r²SCAN": 4.36}, "level_above_valence_band_eV": {"HSE06": 2.91, "DD-r²SCAN": 3.02, "HISS": 3.41, "r²SCAN": 2.31}, "distance_between_the_minima_u½Å": {"HSE06": 1.56, "DD-r²SCAN": 1.56, "HISS": 1.58, "r²SCAN": 1.52}, "longest_move_of_an_atom_Å": {"HSE06": 0.15, "DD-r²SCAN": 0.15, "HISS": 0.16, "r²SCAN": 0.15}, "states": [{"charge": 2, "net_spin_μB": 0, "structure_in_HSE06": "One Se lies on a 4-fold site of C, with 4 C at 1.78 Å.", "relaxation_energy_eV": {"HSE06": 0.65, "DD-r²SCAN": 0.67, "HISS": 0.7, "r²SCAN": 0.63}, "phonon_energy_meV": {"HSE06": 48, "DD-r²SCAN": 49, "HISS": 49, "r²SCAN": 49}, "Huang_Rhys_factor": {"HSE06": 14.0, "DD-r²SCAN": 14.0, "HISS": 14.0, "r²SCAN": 13.0}}, {"charge": 1, "net_spin_μB": 1, "structure_in_HSE06": "One Se lies on a 4-fold site of C, with 4 C at 1.80 to 1.85 Å.", "relaxation_energy_eV": {"HSE06": 0.52, "DD-r²SCAN": 0.53, "HISS": 0.57, "r²SCAN": 0.48}, "phonon_energy_meV": {"HSE06": 48, "DD-r²SCAN": 49, "HISS": 49, "r²SCAN": 48}, "Huang_Rhys_factor": {"HSE06": 11.0, "DD-r²SCAN": 11.0, "HISS": 12.0, "r²SCAN": 9.9}}], "electron_capture": {"reaction": "Se_C(+2) + e⁻ → Se_C(+1)", "centre": "attractive", "energy_released_eV": {"HSE06": 2.38, "DD-r²SCAN": 2.56, "HISS": 2.61, "r²SCAN": 2.05}, "barrier_rests_on_an_extended_curve_in": "HSE06, DD-r²SCAN, HISS and r²SCAN", "barrier_on_the_curves_eV": {"DD-r²SCAN": "1.6 to over 2.5, by where the extension begins", "HISS": "1.5 to over 2.5, by where the extension begins", "r²SCAN": "1.0 to over 2.5, by where the extension begins"}, "Marcus's_barrier_eV": {"HSE06": 1.37, "DD-r²SCAN": 1.59, "HISS": 1.54, "r²SCAN": 1.0}, "emitted_light_eV": {"HSE06": 1.86, "DD-r²SCAN": 2.03, "HISS": 2.04, "r²SCAN": 1.57}, "absorbed_light_that_frees_the_carrier_eV": {"HSE06": 3.04, "DD-r²SCAN": 3.24, "HISS": 3.31, "r²SCAN": 2.68}, "doubts_on_the_cross_section": "In HSE06 the capture releases over three times its relaxation energy, where one vibration gives far too little, and other routes usually take over. An attractive centre often captures much faster through its hydrogen-like states.", "direct_multiphonon_cross_section_at_300_K_cm²": {"HSE06": "under 1e-24"}, "in_HSE06": {"coupling_eV_per_u½Å": 0.054, "coupling_taken_at": "Se_C(+1)", "Sommerfeld_factor_at_300_K": 34.0}}, "hole_capture": {"reaction": "Se_C(+1) + h⁺ → Se_C(+2)", "centre": "repulsive", "energy_released_eV": {"HSE06": 2.91, "DD-r²SCAN": 3.02, "HISS": 3.41, "r²SCAN": 2.31}, "barrier_on_the_curves_eV": {"HSE06": "over 2.5", "DD-r²SCAN": "over 2.5", "HISS": "over 2.5"}, "Marcus's_barrier_eV": {"HSE06": 2.29, "DD-r²SCAN": 2.43, "HISS": "over 2.5", "r²SCAN": 1.39}, "emitted_light_eV": {"HSE06": 2.26, "DD-r²SCAN": 2.35, "HISS": 2.71, "r²SCAN": 1.68}, "its_width_at_0_K_eV": {"HSE06": 0.4, "DD-r²SCAN": 0.41, "HISS": 0.42, "r²SCAN": 0.4}, "absorbed_light_that_frees_the_carrier_eV": {"HSE06": 3.43, "DD-r²SCAN": 3.56, "HISS": 3.98, "r²SCAN": 2.79}, "doubts_on_the_cross_section": "In HSE06 the capture releases over three times its relaxation energy, where one vibration gives far too little, and other routes usually take over.", "direct_multiphonon_cross_section_at_300_K_cm²": {"HSE06": "under 1e-24", "DD-r²SCAN": "under 1e-24", "HISS": "under 1e-24", "r²SCAN": "under 1e-24"}, "in_HSE06": {"coupling_eV_per_u½Å": 0.044, "coupling_taken_at": "Se_C(+1)", "Sommerfeld_factor_at_300_K": 0.00097}}, "agreement_between_methods": {"the_level_lies": {"in the gap's upper half": "HSE06, DD-r²SCAN, HISS and r²SCAN"}, "the_electron's_capture_is": {"inverted": "HSE06, DD-r²SCAN, HISS and r²SCAN"}, "the_hole's_capture_is": {"inverted": "HSE06, DD-r²SCAN, HISS and r²SCAN"}, "range_of_λ_among_the_hybrids_as_percent_of_its_mean": 8}, "atoms_in_HSE06": {"orbital_that_takes_the_carrier": "By Löwdin's projections at x = 0.5 and one k-point, which can make like atoms differ, it has 30% on Se1 (mostly p), 10% on C3 (mostly p), 10% on C1 (mostly p), 9% on C4 (mostly p) and 9% on C2 (mostly p), and 3% on the half of the atoms that is furthest from the defect.", "bonds_and_near_distances_that_change_most_Å_from_+2_to_+1": ["C2–Se1 1.777 → 1.847", "C9–C3 1.524 → 1.496", "C8–C1 1.524 → 1.496", "C5–C3 1.524 → 1.496", "C6–C4 1.524 → 1.496", "C7–C1 1.524 → 1.496"], "columns": "atom | place at x = 0, in Å from the defect's middle | move to x = 1, in Å | moments at x = 0 and 1, in μB", "nearest_atoms": ["Se1 | 0.00 0.00 0.00 | 0.09 -0.09 0.09 | 0.00 0.27", "C1 | -1.03 -1.03 1.03 | -0.08 -0.01 0.01 | 0.00 0.11", "C2 | -1.03 1.03 -1.03 | 0.05 -0.05 0.05 | 0.00 0.02", "C3 | 1.03 -1.03 -1.03 | 0.01 -0.01 -0.08 | 0.00 0.11", "C4 | 1.03 1.03 1.03 | 0.01 0.08 0.01 | 0.00 0.11", "C5 | 0.00 -1.82 -1.82 | 0.01 0.00 -0.02 | 0.00 0.01", "C6 | 0.00 1.82 1.82 | 0.00 0.02 0.00 | 0.00 0.01", "C7 | -1.82 -1.82 0.00 | -0.02 0.00 0.01 | 0.00 0.01", "C8 | -1.82 0.00 1.82 | -0.02 0.00 0.00 | 0.00 0.01", "C9 | 1.82 0.00 -1.82 | 0.00 0.00 -0.02 | 0.00 0.01"]}, "curves_in_HSE06": {"columns": "x | Q in u½Å | the cell's energy in eV above its own minimum, of Se_C(+2) | of Se_C(+1). Brackets mark a point that the curve leaves out, as one charge's electrons are changing their state there or before it, and a dash one that wasn't obtained.", "points": ["-1.91 | -3.00 | 2.605 | –", "-1.41 | -2.21 | 1.405 | –", "-0.93 | -1.46 | 0.605 | –", "-0.46 | -0.72 | 0.143 | (0.562)", "0.00 | 0.00 | 0.000 | (0.522)", "0.25 | 0.39 | 0.042 | 0.335", "0.50 | 0.78 | 0.166 | 0.159", "0.75 | 1.17 | 0.371 | 0.041", "1.00 | 1.56 | 0.655 | 0.000", "1.46 | 2.29 | 1.381 | 0.153", "1.91 | 2.99 | 2.325 | 0.608", "2.37 | 3.71 | 3.529 | 1.403", "2.86 | 4.48 | 5.048 | 2.599"]}, "host_crystal": {"primitive_cell_Å": ["0.0000 1.7799 -1.7799", "-1.7799 -1.7799 0.0000", "0.0000 1.7799 1.7799"], "supercell_matrix": [[-3, 0, 3], [-3, 0, -3], [-3, -6, -3]], "nearest_image_Å": 10.7, "means_over_directions_in_r²SCAN": {"optical_permittivity": 5.78, "static_permittivity": 5.78}, "masses_of_one_band_and_valley_in_HSE06": {"electron": {"density_of_states": 0.48, "harmonic_mean": 0.37}, "hole": {"density_of_states": 0.61, "harmonic_mean": 0.33}}}, "notes_on_the_results": {"notes_with_values_in_HSE06_unless_they_name_another_method": ["In HSE06 the carrier changes its orbital on the defect between the minima. The curves keep to one orbital, so barriers beyond that change are less sure.", "In DD-r²SCAN, HISS and r²SCAN the range of the electron's barrier includes an extension from a point at which two orbitals seem to mix, which tends to be too high.", "In DD-r²SCAN, HISS and r²SCAN the curves leave out one or more points at or between the minima, from where the energy or slope breaks from their trend, so barriers beyond that are less sure."]}, "run_times": ["HSE06 relaxation and search for lower electronic states in our DFT code, 3 runs (216 atoms): 20 to 31 s each on one H100.", "HSE06 in our DFT code: both charges' relaxations, the points of both curves, and the searches for lower electronic states (216 atoms): 228 s on one H100.", "HSE06 relaxation of the perfect supercell, and band edges in the primitive cell, in our DFT code (216 atoms): 9 s on one H200.", "HSE06 electron–phonon couplings with the band edges in our DFT code (216 atoms): 116 s on one H100.", "DD-r²SCAN in our DFT code: both charges' relaxations, the points of both curves, and the searches for lower electronic states (216 atoms): 284 s on one H100.", "DD-r²SCAN relaxation of the perfect supercell, and band edges in the primitive cell, in our DFT code (216 atoms): 23 s on one H200.", "HISS in our DFT code: both charges' relaxations, the points of both curves, and the searches for lower electronic states (216 atoms): 265 s on one H100.", "HISS relaxation of the perfect supercell, and band edges in the primitive cell, in our DFT code (216 atoms): 27 s on one H200.", "r²SCAN in our DFT code: both charges' relaxations, the points of both curves, and the searches for lower electronic states (216 atoms): 1,033 s on 32 vCPUs (AMD EPYC 9755).", "r²SCAN relaxation of the perfect supercell, and band edges in the primitive cell, in our DFT code (216 atoms): 22 s on 32 vCPUs (AMD EPYC)."]}